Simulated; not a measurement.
{"material": "amorphous Ta₅₉Ti₃₁Hf₁₀ oxide", "family": "optical oxide films and glasses", "design": {"base": "Ta", "second": "Ti", "second_percent": 31, "third": "Hf", "third_percent": 10, "fourth": null, "fourth_percent": 0}, "nominal_atomic_percent": {"Hf": 3.03, "O": 69.65, "Ta": 17.91, "Ti": 9.41}, "method": "One cell of this glass, which learned potentials quenched from the melt and DFT then relaxed. One cell's values scatter about the glass's. Springs kept the hot anions from pairing. So fast a quench leaves more disorder than a real glass has, and the composition may really crystallise or unmix. VASP then calculated the cells in r²SCAN+rVV10 at one k-point, without spin. A cell counts as relaxed if no force is over 0.15 eV/Å. A learned potential proposes how the ions follow a strain or a field, and directions in which it slides are pinned. That can leave one cell's modulus a fifth too high. The moduli are Voigt's averages, an upper bound. Neighbours are counted within 1.32 times the cation's usual distance to its three nearest anions, and their means are over the cations. The mean bond length averages each kind of bond's median. The formation energy is from the elements' crystals and molecules, whose runs had their own cutoff and k-meshes, with no correction. The electrons' responses are plain r²SCAN's. The spectrum is of independent electrons on a finer mesh, with the empty bands raised by HSE06's shift. Tauc's line is fitted where α is 30,000 to 200,000 per cm, and no gap is given where it ends well below the cells' lowest transitions. The index is at 633 nm, from ε∞ in a finite field, with that spectrum's dispersion.", "check_against_measurements": {"summary": "Against measurements on dense films and bulk glasses of oxides and oxynitrides, this method's mean error, and its root-mean-square error in a change, were: density 1% low and 5% (45 cases); Young's modulus 18% low and 21% (29 cases); index 1% high and 3% (34 cases); dielectric constant κ 3% low and 37% (76 cases); Tauc gap 13% low and 23% (31 cases, and 1 with no value). Over amorphous materials of all sorts, they were 1% high and 2% for 50 bond lengths, and 1% high and 13% for 53 coordination numbers. No formation energy or thermal conductivity was compared.", "properties": {"density": {"bar": "met", "least_change_taken_as_resolved": "12%"}, "Young's modulus": {"bar": "missed, with an error in a change of 21% (23% among films), against a bar of 11% and 64% for predicting no change", "least_change_taken_as_resolved": "26%"}, "refractive index": {"bar": "missed, with an error in a change of 4.1% among films, against a bar of 3.5% and 19% for predicting no change", "least_change_taken_as_resolved": "7%"}, "dielectric constant κ": {"bar": "missed, with an error in a change of 37% (45% among films), against a bar of 15% and 90% for predicting no change", "least_change_taken_as_resolved": "57%"}, "Tauc gap": {"bar": "missed, with an error in a change of 23%, against a bar of 9% and 39% for predicting no change", "least_change_taken_as_resolved": "26%"}, "mean bond length": {"bar": "missed, with an error in a change of 2.7% among films, against a bar of 2% and 22% for predicting no change", "least_change_taken_as_resolved": "4%"}, "mean coordination number": {"bar": "missed, with an error in a change of 13% (15% among films), against a bar of 10% and 69% for predicting no change", "least_change_taken_as_resolved": "17%"}}}, "atoms_in_the_cell": {"Hf": 3, "O": 71, "Ta": 18, "Ti": 10}, "density_g_per_cm3": 7.023, "youngs_modulus_gpa": 112.449, "mean_coordination": 5.774, "mean_bond_length_angstrom": 1.978, "formation_energy_ev_per_atom": -3.175, "static_dielectric_constant": 23.015, "refractive_index": 2.22, "tauc_gap_ev": 4.298, "bulk_modulus_gpa": 82.896, "shear_modulus_gpa": 44.135, "electronic_dielectric_constant": 4.702, "hse06_gap_between_levels_at_gamma_ev": 4.097, "failures": [], "structure_from_the_learned_potential": {"cubic_cell_side_angstrom": 10.965, "positions_angstrom": {"Hf": [[0.275, 9.787, 4.182], [3.611, 10.193, 3.67], [1.58, 3.006, 9.873]], "O": [[1.341, 6.721, 9.511], [10.662, 4.632, 5.112], [6.983, 4.571, 4.301], [7.003, 1.048, 6.436], [5.085, 9.162, 0.171], [1.007, 2.829, 3.286], [9.063, 1.964, 5.359], [9.305, 2.193, 10.627], [2.065, 8.817, 4.053], [1.579, 9.757, 10.542], [3.794, 8.343, 6.44], [0.141, 8.305, 2.629], [8.661, 6.685, 3.343], [1.058, 7.533, 7.044], [2.088, 10.032, 7.687], [10.282, 7.203, 0.032], [5.341, 1.308, 0.689], [7.462, 3.587, 1.103], [10.738, 10.771, 6.082], [4.966, 2.594, 8.031], [2.45, 3.894, 8.183], [5.185, 3.962, 10.556], [6.743, 7.491, 5.951], [3.277, 1.934, 10.005], [7.15, 7.136, 10.552], [2.472, 4.555, 0.214], [7.782, 4.014, 6.746], [0.761, 2.197, 5.728], [4.664, 5.406, 7.215], [4.855, 10.904, 8.157], [1.375, 6.369, 4.573], [0.006, 4.359, 10.492], [4.602, 3.422, 2.171], [5.595, 10.61, 2.789], [4.682, 10.65, 5.367], [3.249, 8.5, 9.441], [10.085, 10.638, 10.938], [3.098, 1.59, 6.536], [6.871, 2.031, 3.55], [0.066, 0.057, 2.645], [3.375, 5.894, 2.531], [9.172, 3.59, 3.172], [0.883, 1.599, 8.462], [5.986, 5.732, 2.056], [5.289, 2.777, 5.652], [6.606, 8.212, 3.427], [2.937, 3.851, 5.231], [2.097, 7.492, 0.904], [2.65, 10.412, 1.695], [8.261, 9.571, 6.15], [1.025, 1.764, 0.422], [10.52, 5.351, 7.545], [0.526, 5.979, 2.019], [5.467, 8.012, 8.253], [1.937, 0.183, 4.699], [8.702, 9.756, 3.671], [10.41, 8.838, 8.935], [4.463, 6.524, 10.939], [3.909, 8.369, 2.51], [8.497, 7.054, 8.441], [3.722, 1.355, 3.442], [6.844, 1.406, 9.583], [8.463, 8.498, 1.256], [4.68, 6.555, 4.701], [8.93, 6.439, 5.964], [7.878, 9.669, 9.699], [9.105, 0.61, 8.274], [10.275, 8.16, 5.101], [8.355, 4.548, 9.359], [9.049, 5.458, 1.222], [7.739, 0.166, 1.1]], "Ta": [[1.883, 7.124, 2.958], [4.187, 4.902, 1.016], [8.791, 8.071, 9.954], [10.908, 6.397, 5.926], [8.415, 0.572, 10.205], [3.817, 3.788, 6.963], [8.835, 0.349, 6.5], [3.178, 8.972, 0.506], [5.135, 0.996, 6.589], [5.12, 2.219, 9.983], [8.219, 7.981, 4.935], [7.778, 4.752, 2.53], [7.439, 9.745, 2.311], [1.195, 8.416, 8.702], [0.687, 0.043, 0.86], [1.355, 0.725, 6.946], [5.418, 1.695, 2.508], [2.264, 2.259, 4.464]], "Ti": [[7.173, 3.101, 5.317], [4.057, 9.264, 7.955], [9.796, 7.154, 1.914], [0.848, 5.919, 0.093], [8.973, 3.96, 10.877], [8.732, 5.337, 7.701], [10.376, 3.082, 4.403], [5.082, 7.045, 6.463], [5.146, 7.017, 3.097], [5.558, 7.689, 10.113]]}}, "structure_relaxed_by_dft": {"cubic_cell_side_angstrom": 10.853, "positions_angstrom": {"Hf": [[0.288, 9.642, 4.21], [3.603, 10.009, 3.94], [1.444, 2.936, 9.792]], "O": [[1.737, 6.855, 9.378], [10.455, 4.459, 4.921], [6.309, 5.048, 4.045], [6.886, 0.926, 6.37], [5.543, 8.792, 0.755], [0.844, 2.741, 3.216], [9.09, 1.527, 5.095], [9.454, 2.197, 10.45], [2.055, 8.666, 4.267], [1.814, 9.699, 10.674], [3.305, 8.018, 7.166], [0.351, 8.28, 2.522], [8.634, 6.585, 3.169], [0.808, 7.394, 6.815], [2.185, 10.117, 7.816], [10.368, 7.155, 10.799], [5.021, 0.995, 0.644], [7.543, 3.557, 1.022], [10.669, 10.49, 6.175], [4.917, 2.713, 7.912], [2.322, 3.948, 8.128], [5.143, 3.689, 10.393], [6.397, 7.39, 5.754], [3.122, 1.866, 9.743], [7.247, 6.993, 10.245], [2.504, 4.545, 0.118], [7.652, 3.959, 6.404], [0.639, 2.194, 5.67], [4.689, 5.382, 7.186], [4.906, 0.313, 8.317], [1.271, 6.206, 4.43], [0.058, 4.467, 10.262], [4.506, 3.309, 2.034], [5.475, 10.436, 2.93], [4.481, 10.293, 5.839], [3.954, 9.006, 9.751], [10.059, 10.498, 0.035], [3.001, 1.699, 6.491], [6.625, 2.062, 3.515], [0.017, 0.068, 2.741], [3.519, 5.758, 2.492], [8.464, 3.703, 3.615], [0.694, 1.665, 8.371], [5.948, 5.682, 1.714], [5.157, 2.848, 5.542], [6.447, 7.87, 3.294], [2.803, 3.9, 5.157], [2.393, 7.448, 0.915], [2.683, 10.358, 2.02], [8.131, 9.332, 6.076], [1.102, 1.741, 0.554], [10.313, 5.161, 7.308], [0.714, 5.96, 1.877], [5.612, 8.185, 8.075], [1.889, 0.188, 4.785], [8.296, 9.482, 3.501], [10.529, 8.817, 8.818], [4.563, 6.365, 10.444], [3.876, 8.237, 2.72], [8.626, 7.024, 8.233], [3.736, 1.32, 3.682], [6.892, 1.51, 9.613], [8.482, 8.341, 1.095], [4.048, 6.749, 4.833], [8.656, 6.299, 5.753], [7.857, 9.597, 9.551], [9.011, 0.631, 8.184], [10.051, 8.014, 4.862], [8.214, 4.438, 9.141], [9.117, 5.377, 1.156], [7.6, 0.135, 1.057]], "Ta": [[2.043, 7.063, 2.983], [4.295, 4.848, 0.785], [8.888, 8.046, 9.764], [10.629, 6.246, 5.674], [8.445, 0.588, 10.113], [3.667, 3.828, 6.913], [8.695, 0.225, 6.423], [3.401, 9.005, 0.804], [5.077, 1.154, 6.559], [4.993, 1.903, 9.808], [7.951, 7.881, 4.756], [7.661, 4.9, 2.326], [7.082, 9.478, 2.029], [1.362, 8.31, 8.307], [0.764, 0.004, 0.983], [1.282, 0.729, 6.926], [5.216, 1.61, 2.46], [2.144, 2.277, 4.448]], "Ti": [[6.861, 3.497, 4.904], [4.237, 9.411, 8.013], [9.845, 7.147, 1.804], [1.067, 5.932, 0.014], [8.976, 3.94, 10.643], [8.564, 5.272, 7.527], [10.116, 2.892, 4.3], [4.788, 7.043, 6.516], [5.113, 6.548, 3.375], [5.676, 7.697, 10.0]]}}, "run_times": ["melt and quench on the learned potential PET-MAD-S 1.6 (with VASP's single points, to correct its pressure), 6 runs (99 to 102 atoms): 4,042 to 11,151 s each on 4 vCPUs (AMD EPYC, Intel Xeon).", "r²SCAN+rVV10 relaxation in VASP, 6 runs (99 to 102 atoms): 1,015 to 2,663 s each on 16 vCPUs (AMD EPYC, Intel Xeon).", "r²SCAN response to a field in VASP, 4 runs (99 to 102 atoms): 1,515 to 3,978 s each on 16 vCPUs (AMD EPYC, Intel Xeon).", "r²SCAN response to a field in VASP (again, by damped steps, as the Born charges had missed their sum rule), 2 runs (99 to 102 atoms): 2,876 to 5,661 s each on 16 vCPUs (AMD EPYC, Intel Xeon).", "r²SCAN+rVV10 force constants in VASP, 4 runs (99 to 102 atoms): 623 to 1,446 s each on 16 vCPUs (AMD EPYC, Intel Xeon).", "r²SCAN+rVV10 elastic constants in VASP, 6 runs (99 to 102 atoms): 1,005 to 1,626 s each on 16 vCPUs (AMD EPYC, Intel Xeon).", "HSE06 levels in VASP, 4 runs (99 to 102 atoms): 286 to 393 s each on 16 vCPUs (AMD EPYC, Intel Xeon).", "r²SCAN optical spectrum in VASP, 4 runs (99 to 102 atoms): 737 to 927 s each on 16 vCPUs (AMD EPYC, Intel Xeon)."]}